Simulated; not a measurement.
{"formula": "Ba2ZnMoN4", "space_group": "Pmmn", "property": "band gap", "method": {"name": "HSE06, without phonons or spin–orbit coupling, but for the values that name the coupling", "program": "dft", "known_error": "In our tests on 150 semiconductors to which it gave 1 to 4 eV, HSE06 missed the measured gap by 0.3 eV on average, and was up to about 1 eV too narrow in ionic ones."}, "notes": ["Coordinates of k are in the reciprocal axes of the conventional cell."], "values": {"band_gap_eV": 2.1, "gap_type": "direct", "valence_top_at": "zone-boundary point k = (0, 0, 0.5)", "conduction_bottom_at": "zone-boundary point k = (0, 0, 0.5)", "least_direct_gap_eV": 2.1, "band_gap_with_spin_orbit_eV": 2.11}, "structure": {"origin_choice": 2, "cell": {"a": 6, "b": 7.089, "c": 6.535}, "sites": [["Ba", "4e", 0.25, 0.5018, 0.2431], ["Zn", "2a", 0.25, 0.25, 0.6925], ["Mo", "2b", 0.25, 0.75, 0.6832], ["N", "4e", 0.25, 0.5206, 0.8311], ["N", "4f", 0.5054, 0.25, 0.4866]], "relaxed_in": "r²SCAN", "starting_structure": "a calculated one from the Alexandria database"}, "ground_state": {"method": "r²SCAN", "program": "dft", "energy_above_hull_meV_per_atom": 23, "band_gap_eV": 1.44, "magnetic_order": "none"}, "notes_on_the_results": {"notes": ["The valence bands are as high at a point near k = (0.15, 0, 0.5), to within 0.01 eV.", "The gap with spin–orbit coupling is HSE06's, plus the 0.01 eV that the coupling adds to the gap in r²SCAN on this structure."]}, "run_times": {"this_property": ["HSE06 single point with band energies (16 atoms, 54 k-points, bands at 6 k-points): 37 s on 16 vCPUs (AMD EPYC).", "r²SCAN+SOC single point with band energies (16 atoms, 36 k-points, with a search for the band edges over many further k-points): 11 s on 16 vCPUs (AMD EPYC).", "Together these used 13 vCPU-minutes.", "Of these, the runs added for a study of the band edges with spin–orbit coupling (methods run: r²SCAN+SOC) used 2.9 vCPU-minutes.", "A calculation may also rest on runs that weren't added for it."]}}